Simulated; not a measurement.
{"formula": "CaY2O4", "space_group": "Cmcm", "property": "point defect", "of": {"defect": "interstitial O"}, "method": {"name": "r²SCAN supercell at one k-point, searched from several starting structures in PBEsol, relaxed in VASP, given its energies by single points in our DFT code, corrected for its size, and set against HSE06's band edges", "program": "VASP 6.6.1 for the supercells' structures, with our DFT code for their energies, our DFT code for the band edges and the permittivity, and pydefect 0.10.1 for the correction", "known_error": "This sort of defect wasn't checked systematically, but donors' levels deeper than 0.1 eV were 0.4 eV from measured ones on average, and anion vacancies' 0.6 eV; formation energies were 0.5 eV off for Schottky and Frenkel pairs, nearly all in halides, and a like calculation of neutral oxygen vacancies was 0.8 eV off. All those tests but the oxygen vacancies' had VASP's energies for the supercells, and not our DFT code's. The cells weren't relaxed again in our DFT code, which would usually change the energies only slightly. A capture's relaxation and emission peak are more sensitive to that."}, "notes": ["Charges from +2 to −2 were calculated, in a supercell of 70 atoms whose images lie 9.9 Å apart. There, at one mean-value k-point, away from Γ, VASP relaxed 15 defect structures with PBEsol, and then, with r²SCAN, the best at each charge that the defect held. A relaxation stops, often at its first step in the second functional, once it is predicted to gain under 4 meV more in the first or 8 meV in the second, and that gain is counted. One that runs out of steps may have up to 50 meV left. The size correction (after Kumagai and Oba) uses a static permittivity of 17 to 45 by axis.", "The remaining notes are on the crystal's structure and ground state.", "The gap in r²SCAN is typically 20 to 30% too narrow, by our tests."], "caution": "Some of these results are doubtful; see the notes after them.", "values": {"host_band_gap_eV": 4.72, "stable_charges": [1, 0, -2], "transition_levels": [{"charges": "+1/0", "above_valence_band_eV": 0.87, "below_conduction_band_eV": 3.85}, {"charges": "0/-2", "above_valence_band_eV": 2.75, "below_conduction_band_eV": 1.97}], "formation_energy_with_fermi_level_at_valence_band_top_eV": {"+1": 1.04, "0": 1.9, "-1": 4.88, "-2": 7.41}, "formation_energy_with_fermi_level_in_mid_gap_eV": 1.9, "growth_for_these_energies": {"favours_the_defect": "most", "chemical_potentials_from_elements_at_0_K_eV": {"O": -1.1}, "in_equilibrium_with": ["the phases into which the crystal would decompose, in its place", "O₂ gas at 1000 K and 1 bar"]}, "opposite_growth": {"chemical_potentials_from_elements_at_0_K_eV": {"O": -6.44}, "in_equilibrium_with": ["the phases into which the crystal would decompose, in its place", "elemental Ca", "solid CaO from the Materials Project"], "adds_to_formation_energy_eV": 5.34}, "unpaired_electrons": {"+1": 1, "0": 0, "-2": 0}, "capture_of_a_carrier": {"charge_before": -2, "captures": "hole", "zero_phonon_line_eV": 2.53, "relaxation_energy_eV": 1.31, "mean_phonon_energy_meV": 38, "huang_rhys_factor": 34.8, "classical_barrier_to_nonradiative_capture_eV": 0.28, "emission_peak_if_radiative_eV": 1.22, "emission_width_at_300_K_eV": 0.66}}, "structure": {"cell": {"a": 3.299, "b": 10.991, "c": 10.884}, "sites": [["Ca", "4c", 0, 0.1122, 0.25], ["Y", "8f", 0, 0.3677, 0.0745], ["O", "4a", 0, 0, 0], ["O", "4c", 0, 0.4673, 0.25], ["O", "8f", 0, 0.2673, 0.6133]], "relaxed_in": "r²SCAN", "starting_structure": "a calculated one from the Materials Project"}, "ground_state": {"method": "r²SCAN", "program": "our DFT code", "energy_above_hull_meV_per_atom": 74, "magnetic_order": "none"}, "notes_on_the_results": {"notes": ["Aligned by the mean electrostatic potential, HSE06's valence-band top lies 0.74 eV below r²SCAN's, and its conduction-band bottom 0.28 eV above r²SCAN's, whose gap is 3.70 eV with the supercell's settings. Unless it is said below, a deep level stays put while those edges move, so its depth changes by that edge's shift.", "The formation energies and levels are from single points in our DFT code with r²SCAN, at the same k-point, on the structures that VASP relaxed: the perfect cell's and the defect's at charges of +2, +1, 0, −1 and −2. The elements' energies are our DFT code's too, as the chemical potentials are. The structures, the spins, the orbitals that decide which states count and the relaxation that follows a capture are VASP's. So are r²SCAN's own gap and band edges above, and the energy by which the perfect crystal traps a carrier, which therefore compares only roughly with the energies here.", "The level (0/−2) takes more than one electron at once (negative U), and there the charge −1 lies 0.22 eV higher.", "At a charge of −2, it has 4 Y at 2.33 Å, 1 Ca at 2.36 Å and 4 O at 2.40 to 2.47 Å. At a charge of 0, it has 1 O at 1.49 Å. At a charge of +1, with one unpaired electron and 77% of the atoms' spin on three O, it has 1 O at 1.43 Å.", "These energies put the crystal 74 meV per atom above its competing phases of other formulas, so it is taken as level with them, which narrows the chemical potentials' range or fixes them. From its element at 0 K, whatever else that would form, it costs 1.10 eV less.", "At a charge of −2 the defect can capture a hole from the valence-band top, which frees 2.53 eV. The atoms then move, by 3.0 amu^½ Å in mass-weighted distance, and give 1.31 eV to phonons, so the emission peaks at 1.22 eV. Of that relaxation, 0.40 eV is the correction for the cell's size, mostly for the ions' polarisation beyond it. The motion and its forces are only those within the cell. By the forces that set off that motion, the phonons' mean energy is 38 meV, and so the Huang–Rhys factor is 35. That makes the band 0.52 eV wide at half its height in the cold, and 0.66 eV at 300 K. The two states' parabolas cross 0.28 eV up, which is the classical barrier to capture without light. Any error in HSE06's gap passes into these energies. This capture is at the level (−1/−2), 2.53 eV above the valence-band top and 2.19 eV below the conduction-band bottom. That isn't among the levels above, since the state at a charge of −1 misses being stable by 0.22 eV where it comes nearest. In that state, with one unpaired electron and 84% of the atoms' spin on two O, it has 3 O at 2.03 to 2.48 Å, 2 Y at 2.24 Å and 1 Ca at 2.38 Å. Stiff modes rule the phonons' mean energy, so the Huang–Rhys factor is a lower bound. The hole is taken from its band's edge, though by this method it first traps itself in this crystal, by 0.55 eV, which would lower the zero-phonon line by as much. In our tests in GaN, this method's emission peaks were 0.15 to 0.9 eV too low.", "With the Fermi level at the valence-band top, the formation energy is 2.26 eV at a charge of +2. By these runs that charge is never stable, and in a larger cell the defect may not keep it.", "O₂ is taken as no richer than at 1000 K and 1 bar, and all else is at 0 K. With the Fermi level less than 1.02 eV below the conduction-band bottom its energy is below zero, so it would form until it had pushed the Fermi level back. No growth is in equilibrium with so unstable a crystal. Its own atoms' chemical potentials are on average 0.07 eV higher than those that are used, and one element's may be many times that, which would shift the formation energies, but not the levels.", "Each charge's spin was chosen at a k-point that splits degenerate levels, and in PBEsol unless another came close there, so a higher one may be the true one. Only its likeliest places were calculated, so a lower one may have been missed. Only the nearest neighbours are listed, so longer bonds may be left out. HSE06 often makes so wide a gap too narrow, by a few tenths of an eV or, in the widest, by over 2 eV, so levels may lie further from one edge or both than is given, and one just inside the true gap may be missed. The edges' error also passes into the formation energies of charged states, and of those with a shallow or localised carrier.", "The remaining notes are on the crystal's structure and ground state.", "Another structure of this formula, one from the Materials Project in space group Fd-3m, lies 17 meV per atom below the crystal."]}, "run_times": {"this_property": ["Our DFT code, r²SCAN single point (14 atoms, 81 k-points): 7 s on 4 vCPUs (AMD EPYC).", "Our DFT code, HSE06 single point (14 atoms, 24 k-points): 10 s on 16 vCPUs (AMD EPYC).", "Our DFT code, r²SCAN single point with band energies (14 atoms, 96 k-points, bands at 4 k-points): 7 s on 4 vCPUs (AMD EPYC).", "Our DFT code, r²SCAN DFPT Γ-point phonons, permittivity and Born charges with their ground state (14 atoms, 81 k-points, further k-points of its own for the field's response): 35 s on 16 vCPUs (AMD EPYC).", "pydefect, finite-size charge corrections, 16 runs: 2 to 3 s each on 4 vCPUs, summing to 38 s.", "Our DFT code, r²SCAN single point, 6 runs (1 k-point): from 39 s (70 atoms) to 2.2 min (71 atoms, spin-polarised, charged cell) on 4 vCPUs (Intel Xeon), summing to 10 min.", "Its runs, timed or not, include those on the perfect crystal, and any on an element, but not those behind its hull of competing phases."]}}